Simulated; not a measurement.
{"formula": "PbCd2Ni6Te3O18", "space_group": "P6_3/m", "property": "relaxed structure and formation energy", "method": {"name": "r²SCAN+U (U = 2.4 eV on Ni)", "program": "our DFT code", "known_error": "On oxides and halides with a U in our tests, it missed measured formation enthalpies by 0.03 eV per atom and volumes by 1% on average. Its competing phases and elements may have used any of our builds. Put on one zero, their energies agreed within 0.13 meV per atom in nine of ten, but about one magnetic run in fifty ended in another state."}, "notes": ["A learned potential took the relaxation's first steps, and DFT finished it. No distortion of lower symmetry was looked for, except any that an order of spins or orbitals brings, so the crystal may be unstable against one.", "The values with spin–orbit coupling rest on a further run, with no atom moved and the spins started along c. All the others leave it out. In our tests on six compounds, our DFT code and VASP differed by 0.01 eV per atom on average in the coupling's effect on the formation energy.", "The hull is built from a list of measured and predicted phases of these elements, in the same method. Most of those were relaxed by a learned potential and then loosely by DFT, which in a few left the potential's cell as it was.", "The energies of the metals with a U, and of O₂, F₂ and Cl₂, each have a shift that is fitted to measured formation enthalpies.", "A label such as O1 counts that element's sites, in the structure's order.", "Our list of phases has no other structure of this formula, so none was compared.", "In our tests on oxides of divalent Mn or Ni, the gap in r²SCAN with a U was mostly too narrow, by up to 1.8 eV.", "r²SCAN+U can choose the wrong magnetic order, or give one to a crystal that really has none."], "structure": {"cell": {"a": 9.387, "c": 8.925}, "sites": [["Pb", "2b", 0, 0, 0], ["Cd", "4f", "1/3", "2/3", 0.064], ["Ni", "12i", 0.0094, 0.3585, 0.0887], ["Te", "6h", 0.3598, 0.3364, 0.25], ["O", "6h", 0.1283, 0.5485, 0.25], ["O", "6h", 0.2941, 0.1083, 0.25], ["O", "12i", 0.1015, 0.7963, 0.0919], ["O", "12i", 0.1237, 0.5174, 0.5894]], "relaxed_in": "r²SCAN+U (U = 2.4 eV on Ni)", "before_relaxation": {"source": "a calculated one from the Materials Project", "space_group": "P6_3/m", "cell": {"a": 9.364, "c": 8.929}, "sites": [["Pb", "2b", 0, 0, 0], ["Cd", "4f", "1/3", "2/3", 0.065], ["Ni", "12i", 0.009, 0.359, 0.0881], ["Te", "6h", 0.3597, 0.336, 0.25], ["O", "6h", 0.1272, 0.5472, 0.25], ["O", "6h", 0.2955, 0.1076, 0.25], ["O", "12i", 0.1012, 0.7963, 0.092], ["O", "12i", 0.1233, 0.5178, 0.5893]]}}, "values": {"formation_energy_eV_per_atom": -1.323, "energy_above_hull_meV_per_atom": 0, "band_gap_eV": 2.54, "gap_is_direct": false, "least_direct_gap_eV": 2.6, "density_g_per_cm3": 7.09, "volume_Å3_per_atom": 11.35, "magnetic_order": "antiferromagnetic", "kind_of_order_is_decided_in_this_method": true, "net_moment_μB_per_formula_unit": 0.0, "formation_energy_with_spin_orbit_eV_per_atom": -1.303, "band_gap_with_spin_orbit_eV": 2.54, "dimensions_of_bonding": 3, "is_polar": false, "nearest_neighbours_Å": {"Te–O": 1.91, "Ni–O": 2.03, "Cd–O": 2.23, "Pb–O": 2.66}, "neighbours": {"Pb": "6 O at 2.66 Å", "Cd": "6 O (3 at 2.23 and 3 at 2.36 Å) [CdO₆ trigonal prism; 3 more O at 2.99 Å]", "Ni": "6 O at 2.03 to 2.12 Å [NiO₆ octahedron, angles 75 to 102°]", "Te": "6 O at 1.91 to 2.00 Å [TeO₆ octahedron, angles 81 to 96°]", "O1": "1 Te at 2.00 Å, 2 Ni at 2.12 Å and 2 Cd at 2.36 Å", "O2": "1 Te at 1.91 Å and 2 Ni at 2.03 Å", "O3": "1 Te at 1.95 Å, 2 Ni at 2.07 and 2.12 Å and 1 Pb at 2.66 Å", "O4": "1 Te at 1.93 Å, 2 Ni at 2.07 and 2.09 Å and 1 Cd at 2.23 Å"}, "shortest_distances_of_other_pairs_Å": {"Ni–Ni": 2.88, "Cd–Ni": 2.98, "Cd–Cd": 3.32, "Pb–Ni": 3.42}, "lowest_mixture_of_other_formulas": [{"formula": "Ni3TeO6", "space_group": "R3", "share_of_atoms": 0.5, "formation_energy_eV_per_atom": -1.263, "structure_is_from": "the Materials Project"}, {"formula": "Pb6Ni9Te5O30", "space_group": "P6_322", "share_of_atoms": 0.278, "formation_energy_eV_per_atom": -1.325}, {"formula": "Cd3TeO6", "space_group": "R-3", "share_of_atoms": 0.222, "formation_energy_eV_per_atom": -1.404, "structure_is_from": "OQMD"}], "energy_above_that_mixture_meV_per_atom": -11}, "notes_on_the_results": {"notes": ["Through its 6 O, Pb shares edges with 6 Ni, and corners with 6 Te. Through its 6 O, Cd shares a face with 1 Cd, edges with 3 Ni, and corners with 6 Ni and 6 Te. Through its 6 O, Ni shares edges with 1 Pb, 1 Cd, 2 Ni and 2 Te, and corners with 2 Cd, 2 Ni (Ni–O–Ni 123°) and 2 Te. Through its 6 O, Te shares edges with 4 Ni, and corners with 2 Pb, 4 Cd and 4 Ni.", "The formation energy is relative to fcc Pb, hcp Cd, Ni's fitted energy, trigonal Te and O₂'s fitted energy.", "The relaxed crystal is itself among the listed phases, one from the Materials Project, and the Materials Project or the COD lists a sample in its space group.", "Occupations of the d shells' natural orbitals, out of 1 for each spin, with U = 2.4 eV on Ni: Ni, majority 1.00 × 4, 0.99 and minority 1.00, 0.99 × 2, 0.15, 0.14.", "The band gap is indirect, from K to Γ. The least direct gap lies at Γ."]}, "run_times": {"relaxation_and_ground_state": ["The learned potential PET-OMat, first guess at the structure, which DFT may not use (60 atoms): 17 s on 4 vCPUs (AMD EPYC).", "Our DFT code, r²SCAN+U single point, 35 runs: from 12 s (60 atoms, 3×3×3 k-mesh, light settings) to 2.7 min (60 atoms, 3×3×3 k-mesh, spin-polarised, light settings) on 16 vCPUs, summing to 39 min.", "Our DFT code, r²SCAN+U relaxation, 4 runs (60 atoms, spin-polarised): from 59 s (80 k-points, 2 steps) to 3.2 min (80 k-points, 5 steps) on 16 vCPUs, summing to 7.5 min.", "Our DFT code, r²SCAN+U single point with band energies, 3 runs (60 atoms, spin-polarised): from 65 s (3×3×3 k-mesh, bands at 11 k-points) to 5.3 min (80 k-points, bands at 48 k-points) on 16 vCPUs (Intel Xeon), summing to 10 min.", "Our DFT code, r²SCAN+U+SOC single point with band energies (60 atoms, 3×3×3 k-mesh, bands at 11 k-points): 4.3 min on 16 vCPUs (Intel Xeon).", "Together these used 16 vCPU-hours."]}}